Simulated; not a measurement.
{"material": "Hf0.5Zr0.5O2 with Ti on 6.25% of the cation sites, as a (001) film at +3% biaxial strain", "series": ["Hf0.5Zr0.5O2 with 2 X on cation sites, in a cell of 32 formula units, as a (001) film at +3% strain: the element X changes", "Hf0.5Zr0.5O2 with 2 Ti on cation sites, in a cell of 32 formula units, as a (001) film: the strain changes", "Fluorite oxides with 2 Ti on cation sites, in a cell of 32 formula units, as a (001) film at +3% strain: the host changes"], "method": "Plane-wave PAW DFT in our DFT code, with static nuclei, in a neutral periodic cell of 32 formula units, Hf15Zr15Ti2O64. Structures were searched with the learned potential PET-MAD, which also proposed the steps, and relaxed on r²SCAN+rVV10's forces at the k-point (¼, ¼, ¼). Values in r²SCAN, PBEsol and LDA are each relaxed again in that functional, on its own lattice, and HSE06's are single points on the r²SCAN+rVV10 structures. Energies, gaps and charges are taken on four k-points that include Γ, after a search for lower electronic states, which also tries spin in the main method, and in the others if the gap is narrow. A gap is between the last filled and the first empty level there, a defect's included. The smooth cutoff is centred at 570 eV, or 510 eV in HSE06. The film is a bulk cell with no surfaces, whose plane is held at this strain from the same composition's stress-free polar phase (positive is tensile). It can stretch and shear out of that plane. The polar phase's long axis is a, its polar and spacer layers alternate along b, and its polar axis is c. Space groups are those of the pure oxides. The starting state was tested for a plateau by relaxing its atoms further, towards 0.001 eV/Å, and then its cell if they moved, and any fall of over 0.5 meV per formula unit was kept. The reversed states and any minimum on a route weren't tested so. The cations are in one fixed quasi-random arrangement. Coordinations are Hoppe's effective ones, with their weighted bond lengths. The dopants' and vacancies' sites aren't searched again in the reversed state, so it can differ in energy. Uniform reversal is a climbing elastic band on which the rows of anions along c are held in step, as is the ions' net shift along a and b. The atoms are otherwise free. A barrier is its top over the starting state. That top wasn't tested for a second unstable direction, so a lower way may lie beside it. The polarisation is half the charge that a reversal moves along c, by Berry phases. Those phases, and the images' and the reversed state's energies, are at (¼, ¼, ¼). The steepest slope is the field along c at which the band's own path would run downhill throughout. Nothing is relaxed in a field, so it only estimates the intrinsic coercive field. Real films switch by nuclei and moving walls, at lower fields. The free path holds no atoms, and its barrier depends on the cell's size. It was searched with PET-MAD, on which its way between the saddles rests. The other methods have only the saddle that is highest in the main one.", "known_errors": ["The checks against measurements give mean differences, for r²SCAN+rVV10 unless another method is named. Our marks were set beforehand. A value's is in brackets, and changes between compositions or stresses have to be within 50% of their size, with 80% going the right way.", "The polarisation by the tetragonal route, against spontaneous ones inferred from Y-doped HfO2 films: 12% off on 3 values (mark 20%). This met our marks.", "That polarisation, against √3 times the remanent one of (111) HfO2 films with Ce, Y or Zr: 2.1 times as large on 5 values (mark 20%); the changes are 46% off; 2 of 2 go the right way. This missed our marks. A remanent value counts only the part of a film that is polar and switches.", "The steepest slope of a uniform reversal's energy against its polarisation, on the route where it's least, against the coercive fields along c of (111) HfO2 films with Ce, Y or Zr: 7.7 times as large on 5 values (mark 50%). This missed our marks. Films switch by nuclei and moving walls.", "Barriers have no measured values. Other dopants weren't checked, nor the effects of vacancies or strain.", "VASP's r²SCAN+rVV10 differs by 4% on 22 barriers (of 74 meV per formula unit on average).", "In undoped crystals, on 24 barriers (of 106 meV per formula unit on average), the differences from the RPA are 5% for r²SCAN+rVV10, 7% for r²SCAN, 5% for PBEsol, 9% for LDA and 12% for HSE06.", "The free path is searched twice, the second time harder, and the lower sound one is kept. ", "Our DFT code warns that the Berry phases' mesh is coarse, but 2×2×4 k-points changed 15 polarisations by 0.3% at most.", "Another quasi-random arrangement of the dopants changed 48 uniform barriers by 11% on average, and 37 meV per formula unit at most."], "doubts": ["Some of these results are doubtful; see the notes after them."], "starting_state": {"r²SCAN+rVV10": {"a_b_c_A": [5.4, 5.169, 4.981], "angles_deg": [90.4, 89.8, 90.0], "volume_per_cation_site_A3": 34.76, "by_element": {"Ti": {"coordination": 5.3, "bond_A": 1.973, "bader_charge_e": 2.36}, "Hf": {"coordination": 6.2, "bond_A": 2.13, "bader_charge_e": 2.73}, "Zr": {"coordination": 6.4, "bond_A": 2.15, "bader_charge_e": 2.69}, "O": {"coordination": 3.1, "bond_A": 2.128, "bader_charge_e": -1.35}}, "mean_anion_shifts_from_fluorite_A": {"tetragonal_along_a": 0.415, "polar_along_c": 0.218, "antipolar_along_c": 0.261}, "mean_stress_in_the_plane_GPa": 9.8}, "gap_eV": {"r²SCAN+rVV10": 3.52, "HSE06": 4.79}}, "uniform_reversal": {"by the tetragonal structure": {"motion": "The threefold oxygens go back through their fluorite sites, and the same layers end polar.", "barrier_meV_per_formula_unit": null, "polarisation_uC_per_cm2": {"r²SCAN+rVV10": 37.1, "PBEsol": 38.1, "LDA": 43.7}, "reversed_state's_energy_meV_per_formula_unit": {"r²SCAN+rVV10": 3.1, "PBEsol": 2.6, "LDA": 2.8}, "no_field": "The r²SCAN+rVV10 band left this route.", "r²SCAN+rVV10": {"tetragonal_minimum": "none, so the band may pass by other structures", "note": "A structure on the way lies below both polar states, so they're only metastable against it.", "anions'_mean_travel_against_the_cations_A": 0.441, "effective_charge_of_an_anion_over_that_travel_e": -1.82, "images": {"charge_switched_uC_per_cm2": [0.0, 4.8, 9.3, 16.7, 24.4, 31.8, 37.6, 37.3, 37.0, 36.5, 36.3, 36.1, 35.8, 38.7, 46.2, 56.1, 65.1, 70.3, 74.2], "energy_meV_per_formula_unit": [0.0, 0.7, -3.9, -10.2, -25.3, -59.4, -63.1, -23.8, 8.5, 18.9, 9.8, -18.1, -57.1, -73.0, -32.8, -8.1, 1.7, 5.5, 3.1], "largest_force_left_eV_per_A": 0.05}}, "top": {"r²SCAN+rVV10": {"a_b_c_A": [5.4, 5.169, 5.023], "angles_deg": [90.3, 83.9, 90.0], "volume_per_cation_site_A3": 34.85, "by_element": {"Ti": {"coordination": 4.2, "bond_A": 1.892, "bader_charge_e": 2.33}, "Hf": {"coordination": 6.0, "bond_A": 2.116, "bader_charge_e": 2.73}, "Zr": {"coordination": 6.0, "bond_A": 2.126, "bader_charge_e": 2.69}, "O": {"coordination": 2.9, "bond_A": 2.108, "bader_charge_e": -1.34}}, "mean_anion_shifts_from_fluorite_A": {"tetragonal_along_a": 0.38, "polar_along_c": 0.0, "antipolar_along_c": 0.002}, "mean_stress_in_the_plane_GPa": 6.8}, "gap_eV": {"r²SCAN+rVV10": 3.81, "HSE06": 5.1}}}, "with the layers changing roles": {"motion": "The spacer layers turn polar as the polar ones turn into spacers. Halfway is the Pbcn structure, or the tetragonal one where the antipolar shift vanishes.", "no_band_to_a_reversed_state": "In r²SCAN+rVV10 the reversed state distorted past our own limits for counting it as that phase, or changed its variant. It ended 0.33 Å rms from the pure polar phase, with 8 atoms over 0.7 Å from its sites, and 46% of the way to the monoclinic phase."}, "across the cation planes": {"motion": "The threefold oxygens go on through a plane of cations, by the Pbcm structure. That moves charge the opposite way to the other two routes.", "no_band_to_a_reversed_state": "In r²SCAN+rVV10 the reversed state relaxed to a structure nearer to the monoclinic phase. It ended 0.07 Å rms from the pure monoclinic phase, with 0 atoms over 0.7 Å from its sites, and 9% of the way to the Pbcn phase."}}, "lowest_free_path_found": {"search": "PET-MAD relaxed 6 paths, towards 1 reversed state. The one that was kept, by its r²SCAN+rVV10 top, began as the route by the tetragonal structure, taken as a moving front. It has 1 high summit in PET-MAD, of which r²SCAN+rVV10 refined 1.", "barrier_meV_per_formula_unit": {"r²SCAN+rVV10": 4.6, "PBEsol": 3.3, "LDA": 6.4}, "note": "Its rows of oxygen are in step at its top, as at a saddle of uniform reversal, though a single atom can lead the motion there.", "PET-MAD": {"deepest_well_on_the_way_under_both_polar_states_meV_per_formula_unit": 97}, "r²SCAN+rVV10": {"barrier_eV_per_cell": 0.15, "rows_of_oxygen_at_the_top": {"under a fifth of the way": 0, "on their way": 0, "over four fifths of the way": 8}}, "top": {"r²SCAN+rVV10": {"a_b_c_A": [5.4, 5.169, 4.991], "angles_deg": [89.6, 88.4, 90.0], "volume_per_cation_site_A3": 34.82, "by_element": {"Ti": {"coordination": 5.1, "bond_A": 1.966, "bader_charge_e": 2.35}, "Hf": {"coordination": 6.3, "bond_A": 2.13, "bader_charge_e": 2.73}, "Zr": {"coordination": 6.2, "bond_A": 2.139, "bader_charge_e": 2.69}, "O": {"coordination": 3.1, "bond_A": 2.122, "bader_charge_e": -1.34}}, "mean_anion_shifts_from_fluorite_A": {"tetragonal_along_a": 0.422, "polar_along_c": -0.202, "antipolar_along_c": -0.267}, "mean_stress_in_the_plane_GPa": 8.7}, "gap_eV": {"r²SCAN+rVV10": 3.51, "HSE06": 4.78}}}, "changes": {"from": "Hf0.5Zr0.5O2 with Ti on 6.25% of the cation sites, as a (001) film at 0% biaxial strain", "the barrier on the lowest free path found, in meV per formula unit": {"r²SCAN+rVV10": -28.9, "PBEsol": -26.8, "LDA": -25.5, "methods_agree_on_the_sign": "yes among these, but the polar phase isn't kept in r²SCAN", "note": "The two paths lead to different reversed states, by different routes, which the methods can rank differently. The two paths differ in kind, as only one has its rows in step at its top."}, "the polarisation that reverses by the tetragonal structure, in μC/cm²": {"r²SCAN+rVV10": -16.4, "PBEsol": -16.2, "LDA": -13.6, "methods_agree_on_the_sign": "yes among these, but the polar phase isn't kept in r²SCAN"}}, "notes_on_the_results": {"doubts": ["In r²SCAN, the polar phase relaxed to a structure nearer to the monoclinic phase. It ended 0.08 Å rms from the pure monoclinic phase, with 0 atoms over 0.7 Å from its sites, and 12% of the way to the Pbcn phase.", "In r²SCAN+rVV10 the band by the tetragonal structure falls into another phase, and has its top between two forms of that, so its top (18.7 meV per formula unit) isn't counted as this route's barrier, and nor are the other methods'.", "In PET-MAD the free path passes through a structure 97 meV per formula unit below both polar states. The barrier that is given counts from the start, and the climb out of that structure is larger.", "The structure found as the free path's top lies no higher than an end of its path in HSE06 (1.1 meV per formula unit), so it's no top there, and isn't given as a barrier."]}, "run_times": ["tighter r²SCAN+rVV10 relaxations of the phases in our DFT code, 5 runs (96 atoms): 93 to 202 s each on 8 vCPUs (AMD EPYC, Intel Xeon).", "one route's r²SCAN+rVV10 relaxations and elastic bands in our DFT code, with starts and steps from PET-MAD, 3 runs (96 atoms): 432 to 1,254 s each on 8 vCPUs (AMD EPYC, Intel Xeon).", "a search for paths with PET-MAD, and its r²SCAN+rVV10 saddles in our DFT code, 2 runs (96 atoms): 353 to 582 s each on 16 vCPUs (Intel Xeon).", "r²SCAN+rVV10 single points in our DFT code, with a search for lower electronic states and Bader charges (96 atoms): 1,349 s on 8 vCPUs (AMD EPYC).", "the phases, bands and saddle relaxed again in r²SCAN, in our DFT code, with steps from PET-MAD (96 atoms): 388 s on 8 vCPUs (Intel Xeon).", "tighter r²SCAN relaxations of the phases in our DFT code (96 atoms): 135 s on 8 vCPUs (AMD EPYC).", "r²SCAN single points in our DFT code, with a search for lower electronic states (96 atoms): 351 s on 8 vCPUs (Intel Xeon).", "the phases, bands and saddle relaxed again in PBEsol, in our DFT code, with steps from PET-MAD (96 atoms): 1,264 s on 8 vCPUs (Intel Xeon).", "tighter PBEsol relaxations of the phases in our DFT code (96 atoms): 181 s on 8 vCPUs (AMD EPYC).", "PBEsol single points in our DFT code, with a search for lower electronic states (96 atoms): 172 s on 8 vCPUs (Intel Xeon).", "the phases, bands and saddle relaxed again in LDA, in our DFT code, with steps from PET-MAD (96 atoms): 1,141 s on 8 vCPUs (Intel Xeon).", "tighter LDA relaxations of the phases in our DFT code (96 atoms): 295 s on 8 vCPUs (Intel Xeon).", "LDA single points in our DFT code, with a search for lower electronic states (96 atoms): 90 s on 8 vCPUs (AMD EPYC).", "HSE06 single points in our DFT code, with a search for lower electronic states (96 atoms): 4,119 s on 16 vCPUs (Intel Xeon).", "r²SCAN+rVV10 single points in our DFT code, with a search for lower electronic states and Berry phases (96 atoms): 2,751 s on 8 vCPUs (Intel Xeon).", "PBEsol single points in our DFT code, with a search for lower electronic states and Berry phases (96 atoms): 313 s on 8 vCPUs (Intel Xeon).", "LDA single points in our DFT code, with a search for lower electronic states and Berry phases (96 atoms): 190 s on 8 vCPUs (AMD EPYC).", "HSE06 single points in our DFT code, with a search for lower electronic states (96 atoms): 14 s on one H100."]}